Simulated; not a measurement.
{"formula": "Ge2Se3S", "space_group": "Cm", "property": "second-order optical susceptibility", "method": {"name": "r²SCAN perturbation theory to third order, for the electrons at low frequency with the ions held, on the structure from r²SCAN+rVV10", "program": "The DFT code, with our own scripts for the figures over directions", "known_error": "In our tests on CdTe, ZnGeP₂, GaAs and ZnO, whose gaps in r²SCAN are under 1.5 eV, the largest entries were 1.2, 1.2, 1.35 and 3.2 times those measured with infrared light (ZnO's by Zu et al., arXiv:2304.14532), and a smaller entry was far rougher."}, "notes": ["The response has local fields but no excitons, and keeps r²SCAN's own gap, which is about 1.5 eV on its k-mesh, though a mesh can miss the band edges.", "d is half of χ⁽²⁾, in Voigt's notation with x along a, y along b and z normal to both. Symmetry, and Kleinman's at low frequency, gives the entries that aren't listed, and all change sign in the inverted crystal.", "A powder's d is Kurtz and Perry's root mean square over orientations, which ignores phase matching. The largest d is a size, without its sign.", "The remaining notes are on the crystal's structure and ground state.", "The gap in r²SCAN+rVV10 is typically 20 to 30% too narrow, by our tests."], "caution": "The crystal's structure or ground state is in some doubt; see the notes after the results.", "values": {"powder_d_pm_per_V": 2.74, "largest_d_with_pump_and_harmonic_polarised_alike_pm_per_V": 4.63, "light_polarised_for_that_d": "at θ = 87° from z and φ = 0° from x", "d_pm_per_V": {"d11": -4.62, "d33": 3.41, "d32": -2.04, "d13": -0.93, "d12": 0.47, "d31": -0.16}, "refractive_indices_for_light_polarised": {"at θ = 14° from z and φ = 180° from x": 2.067, "at θ = 76° from z and φ = 0° from x": 2.216, "along b": 2.649}, "miller_ratio_pm_per_V": 0.032}, "structure": {"cell": {"a": 10.997, "b": 6.062, "c": 6.196, "beta": 124.58}, "sites": [["Ge", "4b", 0, 0.2476, 0], ["Se", "2a", 0.1346, 0, 0.355], ["Se", "2a", 0.3659, 0, 0.081], ["Se", "2a", 0.6286, 0, 0.9065], ["S", "2a", 0.8751, 0, 0.6771]], "relaxed_in": "r²SCAN+rVV10", "starting_structure": "a calculated one from the Open Quantum Materials Database"}, "ground_state": {"method": "r²SCAN+rVV10", "program": "dft", "energy_above_hull_meV_per_atom": 43, "magnetic_order": "none"}, "notes_on_the_results": {"notes": ["Miller's ratio is the powder's d over the cube of the mean linear susceptibility. The run bounds its own numerical error at 0.01 pm/V in an entry of d.", "The remaining notes are on the crystal's structure and ground state.", "In a separate calculation of its elastic constants at 0 K, a strain lowered the structure's energy, so it came out mechanically unstable. These values are for it undistorted."]}, "run_times": {"this_property": ["r²SCAN DFPT Raman tensors and χ⁽²⁾ with their ground state (6 atoms, 4×4×4 k-mesh, 6×6×6 k-mesh for the density and further k-points of its own for the field's response): 2.6 min on 16 vCPUs (AMD EPYC)."]}}